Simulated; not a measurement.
{"formula": "AcH2At", "space_group": "P-3m1", "property": "refractive index and optical absorption", "method": {"name": "r²SCAN+rVV10 by independent particles, moved to HSE06's gap, without excitons, local fields, phonons or spin–orbit coupling", "program": "dft", "known_error": "In our tests on 54 crystals with direct gaps over 1.2 eV, it missed the refractive index measured below the gap by 3% on average, while Abbe numbers were about a quarter too high, and absorption near the edge was often only half the measured."}, "notes": ["Local fields would lower the index and the absorption most for light polarised perpendicular to its layers. In our tests on four layered semiconductors, that index less the one within the layers was 0.2 to 0.6 too high, so a large birefringence may be half the real one, and a small one many times too small or of the wrong sign. If p, d or f levels of At form a band edge, spin–orbit coupling mixes them, which can brighten a weak or forbidden transition, though not one that parity forbids.", "The onsets rest on HSE06's gap, which is too narrow in such halides, and leave out excitons, which lower a real edge and so take back part of that error. In our tests on five, that gap lay from 1.5 eV under the measured edge of absorption to 0.3 above it.", "Coordinates of k are in the reciprocal axes of the conventional cell.", "The remaining notes are on the crystal's structure and ground state.", "Nearly all the compounds of At from which the hull is built are copies of like elements' compounds, so a missing competing phase is likelier than usual.", "Spin–orbit coupling, left out unless a result names it, is strong in At. In our r²SCAN tests it raised four astatides' formation energies by 0.2 eV per At atom, lowered KAtF₄'s by as much, and narrowed the astatides' gaps by up to 0.9 eV.", "The gap in r²SCAN+rVV10 is typically 20 to 30% too narrow, by our tests.", "With spin–orbit coupling a gap in r²SCAN+rVV10 is usually too narrow, so it needn't be nearer the real one than the gap without."], "caution": "Some of these results are doubtful; see the notes after them.", "structure": {"cell": {"a": 4.293, "c": 11.888}, "sites": [["Ac", "2d", "1/3", "2/3", 0.1499], ["H", "2c", 0, 0, 0.1328], ["H", "2d", "1/3", "2/3", 0.9372], ["At", "2d", "1/3", "2/3", 0.6474]], "relaxed_in": "r²SCAN+rVV10", "starting_structure": "a guess, made by putting other elements into another crystal's structure, with its cell estimated from like compounds, by learned potentials and a fit to DFT's volumes"}, "values": {"refractive_index_at_long_wavelengths": 2.28, "electronic_permittivity": 5.18, "refractive_index_at_589_nm": 2.39, "refractive_index_at_589_nm_by_polarisation": {"across c": 2.38, "along c": 2.4}, "birefringence_at_long_wavelengths": 0.022, "birefringence_at_589_nm": 0.026, "abbe_number": 16, "onset_of_direct_absorption_at_1_per_μm_eV": 3.74, "onset_above_band_gap_eV": 0.56, "onset_of_direct_absorption_at_10_per_μm_eV": 4.03, "direct_absorption_at_589_nm_per_μm": 0, "efficiency_of_an_ideal_solar_cell_0.5_μm_thick_by_direct_absorption_percent": 0.4}, "ground_state": {"method": "r²SCAN+rVV10", "program": "dft", "energy_above_hull_meV_per_atom": 0, "magnetic_order": "none"}, "notes_on_the_results": {"notes": ["Every transition is moved up by 0.42 eV, which makes the least direct gap 3.72 eV, as in HSE06. The band gap in HSE06 is 3.18 eV, and without phonons nothing is absorbed between the two.", "The transition across r²SCAN+rVV10's least direct gap, at a point near k = (0.1, 0.07, 0), is weak: its Kane energy 2|p|²/m is 0.18 eV, as a mean over polarisations (0.25 across c and 0.03 along c). The first transition at that point whose mean Kane energy is 1 eV or more lies 0.55 eV higher.", "The polarisations' onsets lie close together: their spread, from where one reaches 1 per μm to where all do, is 0.02 eV.", "Up to 11 eV, the mean ε₂, smoothed by 0.1 eV, has peaks of 5.2 at 4.5 eV, 8.8 at 5.7 eV and 8.0 at 7.1 eV.", "Sunlight (AM1.5G) offers 1.1 mA/cm² above the band gap of 3.18 eV, of which a film 500 nm thick on a mirror, with no reflection at its front, absorbs 0.1 by direct transitions. With only the radiative loss of a perfect absorber with that gap, a film's efficiency would be 0.4%. With so indirect a gap a real film also absorbs with a phonon's help, as silicon does, and could be far more efficient.", "Spin–orbit coupling, which is left out, narrows the least direct gap by 0.67 eV, and may move the onsets by as much. A solar cell's efficiency could be far from this one."]}, "run_times": {"this_property": ["HSE06 single point with band energies (8 atoms, 54 k-points, bands at 2 k-points): 19 s on 16 vCPUs (AMD EPYC).", "r²SCAN+rVV10 single point with independent-particle optics, 2 runs (8 atoms, 144 k-points): 15 s (1 k-point for the optics, 41 empty bands) and 2.2 min (60 empty bands, k·p interpolation between the k-points) on 4 vCPUs (AMD EPYC).", "Together these used 15 vCPU-minutes."]}}